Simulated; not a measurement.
{"formula": "Mg2IrCu3", "space_group": "R-3m", "property": "electric field gradients and quadrupole couplings", "method": {"name": "r²SCAN", "program": "dft", "known_error": "These runs use's own PAW data, which differ from the ground state's."}, "notes": ["The gradients are for atoms at rest. Vzz is the tensor's principal value of largest size. A coupling is the size of eQVzz/h, for the isotope's tabulated quadrupole moment Q (Stone, IAEA, INDC(NDS)-0833, 2021).", "Spin–orbit coupling is left out, which can move the gradients at and beside Ir. In our tests it moved some heavy elements' by next to nothing, and Bi's in Bi₂Se₃ by over half."], "caution": "Some of these results are doubtful; see the notes after them.", "values": {"sites": {"Mg": {"Vzz_1e21_V_per_m2": 1.5, "asymmetry": 0.0, "isotope": "25Mg", "quadrupole_coupling_size_MHz": 7.22, "highest_NQR_line_MHz": 2.16}, "Ir": {"Vzz_1e21_V_per_m2": -34.2, "asymmetry": 0.0, "Vzz_axis": "along c", "isotope": "191Ir", "quadrupole_coupling_size_MHz": 675, "highest_NQR_line_MHz": 338}, "Cu": {"Vzz_1e21_V_per_m2": -8.45, "asymmetry": 0.21, "isotope": "63Cu", "quadrupole_coupling_size_MHz": 45.0, "highest_NQR_line_MHz": 22.6}}}, "structure": {"cell": {"a": 4.82, "c": 12.933}, "sites": [["Mg", "6c", 0, 0, 0.372], ["Ir", "3a", 0, 0, 0], ["Cu", "9d", 0.5, 0, 0.5]], "relaxed_in": "r²SCAN", "starting_structure": "a calculated one from the Alexandria database"}, "ground_state": {"method": "r²SCAN", "program": "dft", "energy_above_hull_meV_per_atom": 0, "magnetic_order": "none"}, "notes_on_the_results": {"notes": ["By Löwdin's projections in the DFT code, Ir's d orbitals hold 8.63 electrons, and dxy + dx²−y² − (dxz + dyz)/2 − dz² is +0.15, with z along the axis of Vzz. These counts move charge from anions to cations, so they compare only between sites with like neighbours, and to about 0.03 electron. A positive imbalance makes Vzz more positive, but uneven p orbitals, which aren't counted, often outweigh it.", "The gradient at Ir is less sure than the known error says.", "At Mg and Cu, a coarser mesh of k-points may change the gradient by up to a quarter, or by 0.04 × 10²¹ V/m² where it is small."]}, "run_times": {"this_property": ["r²SCAN single point with electric field gradients (6 atoms, 17×17×17 k-mesh): 35 s on 4 vCPUs (Intel Xeon).", "r²SCAN single point with electric field gradients on a coarser k-mesh as a check (6 atoms, 13×13×13 k-mesh): 51 s on 4 vCPUs (Intel Xeon).", "r²SCAN single point (6 atoms, 10×10×10 k-mesh): 19 s on 4 vCPUs (AMD EPYC).", "Together these used 7.0 vCPU-minutes."]}}